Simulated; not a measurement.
{"step": "CCH2OH* → CCHOH* + H*", "face": "Ru(0001)", "about": "Part of a network of reactions for the thermal atomic layer deposition of Ru on itself. The slab was cut from the crystal at rev-vdW-DF2's lattice (a = 2.711, c = 4.276 Å), and is 6.4 Å thick, with its lowest 50% of atoms held. In rev-vdW-DF2's tests of this slab with Cl, CO and an adatom, a finer k-mesh than the energies' moved an energy of adsorption by up to 0.01 eV (0.5%), a wider cell (where the site was the same) by 0.01 eV (0.6%), and more held layers by 0.07 eV (3.3%), where the percentages are of those energies' mean size.", "method": "Plane-wave PAW DFT in our DFT code. rev-vdW-DF2 made the structures and vibrations, from starts that learned potentials proposed, and r²SCAN+rVV10, optB88-vdW and RPBE are single points on those structures. optB88-vdW is close kin to rev-vdW-DF2, so their agreement shows little, and RPBE has no dispersion, so it binds large fragments too weakly. A star marks what is adsorbed. Each fragment is alone in its cell on a clean face, where a film that grows is crowded and rough. Energies are electronic, with no zero-point energy unless they say so. The slab is Ru64, with its lowest 32 atoms held, in a cell of 1.02 nm² by 22.5 Å, with a dipole correction. Its k-mesh is 2×2 shifted for structures and 3×3 shifted for energies, which are extrapolated from a Gaussian smearing of 0.2 eV. Each energy had a search for lower electronic states. rev-vdW-DF2's also tested for a magnet, and the other methods have spin only where it found one. Wavenumbers are with the slab held still, so by the reduced mass the stretch of a bond to one of its atoms is too low, by up to about half where that atom is much the lighter. Reactants and products are each at their lowest found, and apart, from runs that aren't among those timed here. Atoms count as bonded within 1.22 times the sum of their covalent radii plus 0.1 Å, and hollows of different stacking aren't told apart.", "search": "The learned potential PET-MAD began 18 scans and 40 guesses with the bonds half made, and refined the lowest, which it also tried at 24 other places. Another learned potential climbed from 32 copies of the lowest tops. DFT tried 1 of the lowest paths, and a lower one may exist. Moves between sites and conformers are taken to be faster than the step. One calculator jumped between all these structures, which is the likely cause of any warning on its trajectory's energy.", "known_errors": ["Against 15 barriers of small molecules on Ru, Rh, Ir and NiAl, derived from measurements (three are those of functionals that match molecular beams, one of them RPBE), the mean absolute error was 0.41 eV (46% of the mean size) in rev-vdW-DF2, 0.50 (55%) in r²SCAN+rVV10, 0.35 (39%) in optB88-vdW and 0.16 (18%) in RPBE. On average rev-vdW-DF2 put the 7 from the gas 0.56 eV (77%) too low, the 5 splittings on the surface 0.29 eV (31%) too low and the 3 recombinations 0.28 eV (22%) too high. In rev-vdW-DF2, 29 differences between them of over 0.2 eV (0.87 on average) were 58% off, and 86% had the right sign. So rev-vdW-DF2 missed our pass mark (0.2 eV and 25%, with differences under 50% off and 85% right in sign). RPBE met it. Trends between faces are barely tested. No measured case had a halogen, a precursor or a large ligand, or was on Mo or a silicide.", "A random 162 steps were searched again on PET-MAD alone, about three times as hard and from another seed. In rev-vdW-DF2 its top was over 0.1 eV lower (about 14% of a typical barrier) in 24, and that much higher in 11. Only 10 of the lower ones were converged saddles that lead to the products, and those were at most 0.5 eV lower.", "As a test of the program alone, VASP made r²SCAN+rVV10 single points on the same structures for 1099 steps of smaller fragments without spin. Its barriers differed from our DFT code's by a mean 0.004 eV (0.6% of their mean size), and by at most 0.03."], "outcome": "The top is a saddle that was converged on DFT's forces, with a negative curvature along its mode. DFT relaxations from its two sides gave the structures before and after it. Those could stop at 0.05 eV/Å, so either may be a shelf and no true minimum.", "top_above_the_reactants_eV": {"rev-vdW-DF2": 0.12, "r²SCAN+rVV10": 0.13, "optB88-vdW": 0.21, "RPBE": 0.12, "range": "0.09 eV, 62% of their mean size (0.09 eV without RPBE)"}, "reaction_energy_eV": {"rev-vdW-DF2": -0.45, "r²SCAN+rVV10": -0.45, "optB88-vdW": -0.37, "RPBE": -0.45, "range": "0.08 eV, 19% of their mean size (0.08 eV without RPBE)", "signs": "agree"}, "rates": {"about": "By transition-state theory, at kT/h over the highest in free energy of the top and the two sides, with no tunnelling, diffusion or count of equivalent paths. Where two fragments meet, a constant is per site, and is to be multiplied by both coverages. The adsorbate's atoms vibrate harmonically on a rigid slab, with imaginary modes and those under 50 cm⁻¹ raised to that, which understates the entropy of what is loosely bound.", "°C": [200, 300, 400], "forward": {"rev-vdW-DF2_zero_point_change_to_the_top_eV": -0.14, "rev-vdW-DF2_prefactor_over_the_top_at_300_°C_per_s": "5.2e+12", "log10_rate_constant_per_s": {"rev-vdW-DF2": [12.8, 12.9, 12.9], "r²SCAN+rVV10": [12.8, 12.8, 12.8], "optB88-vdW": [11.9, 12.1, 12.3], "RPBE": [12.9, 12.9, 12.9], "range": [1.0, 0.8, 0.6], "range_without_RPBE": [0.9, 0.8, 0.6]}}, "backward": {"rev-vdW-DF2_zero_point_change_to_the_top_eV": 0.0, "rev-vdW-DF2_prefactor_over_the_top_at_300_°C_per_s": "5.2e+12", "log10_rate_constant_per_s": {"rev-vdW-DF2": [6.6, 7.7, 8.5], "r²SCAN+rVV10": [6.5, 7.6, 8.4], "optB88-vdW": [6.5, 7.6, 8.4], "RPBE": [6.6, 7.7, 8.5], "range": [0.1, 0.1, 0.1], "range_without_RPBE": [0.1, 0.1, 0.1]}}}, "in_rev-vdW-DF2": {"apart": {"CCH2OH*": "C to 3 Ru; O to 1 Ru", "CCHOH*": "C to 3 Ru; C to 1 Ru", "H*": "H to 3 Ru"}, "along_the_path": {"before": {"eV_against_the_top_on_the_structures_mesh": -0.04, "parting_C2–H3_Å": 1.26, "bonded": "C to 3 Ru; C to 1 Ru; H to 1 Ru"}, "top": {"eV_against_the_top_on_the_structures_mesh": 0.0, "parting_C2–H3_Å": 1.51, "bonded": "C to 3 Ru; C to 1 Ru; H to 1 Ru"}, "after": {"eV_against_the_top_on_the_structures_mesh": -0.54, "parting_C2–H3_Å": 2.75, "bonded": "C to 3 Ru; C to 1 Ru; H to 3 Ru"}}, "at_the_top": {"bonds_to_the_slab_Å": {"C1–Ru(s)": [2.0, 2.0, 2.07], "C2–Ru(s)": [2.4], "H3–Ru(s)": [1.71]}, "own_bonds_Å": {"C1–C2": 1.44, "C2–H4": 1.1, "C2–O5": 1.36, "O5–H6": 0.99}, "bader_charge_e": -0.46, "bader_charges_e": {"C1": -0.52, "C2": 0.55, "H3": -0.07, "H4": 0.1, "O5": -1.06, "H6": 0.54}, "work_function_eV": {"clean": 5.3, "with_it": 5.15}, "d_band_centre_of_the_bonded_atoms_when_clean_eV": -1.46, "largest_move_of_a_slab_atom_Å": 0.13, "wavenumbers_cm-1": "657i 92 117 268 301 434 468 524 648 690 1053 1068 1194 1235 1367 1731 3034 3374", "structure_Å": "C1 0.00 0.00 1.25; C2 0.07 0.91 2.36; H3 -0.13 2.26 1.72; H4 -0.81 1.05 3.00; O5 1.22 1.03 3.09; H6 1.96 0.66 2.56; Ru(s) -1.44 -0.74 0.08; Ru(s) 1.43 -0.74 0.06; Ru(s) 0.00 1.73 0.10"}}, "run_times": ["a search for a fragment's poses with the learned potential PET-MAD (70 atoms): 384 s on 16 vCPUs (AMD EPYC).", "a search for a step's saddles with the learned potential PET-MAD (70 atoms): 799 s on 16 vCPUs (AMD EPYC).", "rev-vdW-DF2 search for a saddle and its ends in our DFT code, with the learned potential PET-MAD choosing the steps (70 atoms): 423 s on 16 vCPUs (AMD EPYC).", "rev-vdW-DF2 relaxation of a slab in our DFT code (64 atoms): 29 s on 16 vCPUs (AMD EPYC).", "rev-vdW-DF2 single point on a slab in our DFT code, with a search for lower electronic states, 3 runs (64 to 70 atoms): 16 to 310 s each on 16 vCPUs (AMD EPYC).", "r²SCAN+rVV10 single point on a slab in our DFT code, with a search for lower electronic states, 2 runs (64 to 70 atoms): 130 to 140 s each on 16 vCPUs (AMD EPYC).", "optB88-vdW single point on a slab in our DFT code, with a search for lower electronic states, 2 runs (64 to 70 atoms): 32 to 79 s each on 16 vCPUs (AMD EPYC).", "RPBE single point on a slab in our DFT code, with a search for lower electronic states, 2 runs (64 to 70 atoms): 24 to 42 s each on 16 vCPUs (AMD EPYC).", "searches for saddles and their ends with a learned potential, and not DFT (70 atoms): 14 s on one shared H100.", "rev-vdW-DF2 force constants of an adsorbate by finite differences in our DFT code (70 atoms): 635 s on 16 vCPUs (AMD EPYC)."]}